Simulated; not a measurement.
{"formula": "Cu2ZrSeS2", "space_group": "C2/m", "property": "refractive index and optical absorption", "method": {"name": "r²SCAN by independent particles, moved to HSE06's gap, without excitons, local fields, phonons or spin–orbit coupling", "program": "dft", "known_error": "In our tests on 54 crystals with direct gaps over 1.2 eV, it missed the refractive index measured below the gap by 3% on average, while Abbe numbers were about a quarter too high, and absorption near the edge was often only half the measured."}, "notes": ["The onsets share the error of HSE06's gap. In our tests on nine compounds of Cu with an early transition metal, HSE06 was usually too wide, by 0.3 eV on average, and in two such oxides of Ag it was within 0.25.", "Coordinates of k are in the reciprocal axes of the conventional cell.", "The remaining notes are on the crystal's structure and ground state.", "r²SCAN puts Cu's and Ag's filled d levels too high, so such a compound's gap is typically 0.6 to 1.1 eV too narrow, and can close."], "caution": "Some of these results are doubtful; see the notes after them.", "structure": {"cell": {"a": 18.874, "b": 3.809, "c": 6.8, "beta": 98.13}, "sites": [["Cu", "4i", 0.0443, 0, 0.1711], ["Cu", "4i", 0.2931, 0, 0.5617], ["Zr", "4i", 0.3563, 0, 0.9635], ["Se", "4i", 0.2463, 0, 0.2177], ["S", "4i", 0.0801, 0, 0.8468], ["S", "4i", 0.4136, 0, 0.6633]], "relaxed_in": "r²SCAN", "starting_structure": "a calculated one from the Open Quantum Materials Database"}, "values": {"refractive_index_at_long_wavelengths": 3.0, "electronic_permittivity": 9.01, "refractive_index_at_589_nm": 3.46, "refractive_index_at_589_nm_by_polarisation": {"along b": 3.26, "at 20° from a": 3.26, "at 28° from c": 3.83}, "birefringence_at_long_wavelengths": 0.18, "birefringence_at_589_nm": 0.569, "abbe_number": null, "onset_of_direct_absorption_at_1_per_μm_eV": 1.54, "onset_above_band_gap_eV": 0.29, "onset_of_direct_absorption_at_10_per_μm_eV": 2.14, "direct_absorption_at_589_nm_per_μm": 9.7, "efficiency_of_an_ideal_solar_cell_0.5_μm_thick_by_direct_absorption_percent": 24.0}, "ground_state": {"method": "r²SCAN", "program": "dft", "energy_above_hull_meV_per_atom": 2, "magnetic_order": "none"}, "notes_on_the_results": {"notes": ["Every transition is moved up by 0.60 eV, which makes the least direct gap 1.54 eV, as in HSE06. The band gap in HSE06 is 1.25 eV, and without phonons nothing is absorbed between the two.", "The transition across r²SCAN's least direct gap, at a point near k = (0.11, 0, 0.24), is weak: its Kane energy 2|p|²/m is 0.21 eV, as a mean over polarisations. The first transition at that point whose mean Kane energy is 1 eV or more lies 1.89 eV higher.", "Some polarisation reaches 1 per μm at 1.54 eV, and at 1.78 eV all of them do, a spread of 0.24 eV. The first polarisation lies along b and the last at 3° from c, 90° apart.", "Up to 9 eV, the mean ε₂, smoothed, has peaks of 10 at 3.3 eV, 7.2 at 4.7 eV and 7.1 at 6.3 eV.", "Light of 589 nm lies above the direct gap, so the index there is the real part of a complex one, which we haven't tested and which can change fast with the wavelength. The mean index rises by 0.2243 from 656 to 486 nm, for an Abbe number of 11.0, which doesn't count, since the crystal absorbs at or near those wavelengths.", "Sunlight (AM1.5G) offers 37.6 mA/cm² above the band gap of 1.25 eV, of which a film 500 nm thick on a mirror, with no reflection at its front, absorbs 27.6 by direct transitions. With only the radiative loss of a perfect absorber with that gap, a film's efficiency would be 24.0%."]}, "run_times": {"this_property": ["HSE06 single point with band energies (12 atoms, 80 k-points, bands at 4 k-points): 42 s on 16 vCPUs (AMD EPYC).", "r²SCAN single point with independent-particle optics, 2 runs (12 atoms, 135 k-points): 22 s (1 k-point for the optics, 28 empty bands) and 7.4 min (57 empty bands) on 4 vCPUs (AMD EPYC).", "Together these used 42 vCPU-minutes."]}}